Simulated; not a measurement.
{"formula": "Ca4LuO(BO3)3", "space_group": "Cm", "property": "band gap", "method": {"name": "HSE06, without phonons or spin–orbit coupling, but for the values that name the coupling", "program": "dft"}, "values": {"band_gap_eV": 6.24, "gap_type": "direct", "valence_top_at": "Γ", "conduction_bottom_at": "Γ", "least_direct_gap_eV": 6.24, "band_gap_with_spin_orbit_eV": 6.24}, "structure": {"cell": {"a": 8.043, "b": 15.949, "c": 3.487, "beta": 101.05}, "sites": [["Ca", "4b", 0, 0.1116, 0], ["Ca", "4b", 0.1177, 0.3172, 0.3208], ["Lu", "2a", 0.3632, 0, 0.6772], ["B", "2a", 0.7293, 0, 0.3715], ["B", "4b", 0.306, 0.1935, 0.752], ["O", "2a", 0.1943, 0, 0.1], ["O", "2a", 0.5545, 0, 0.2754], ["O", "4b", 0.146, 0.1745, 0.5559], ["O", "4b", 0.3158, 0.4253, 0.4194], ["O", "4b", 0.3318, 0.2677, 0.9531], ["O", "4b", 0.4395, 0.1386, 0.7441]], "relaxed_in": "r²SCAN", "starting_structure": "a calculated one from the Open Quantum Materials Database"}, "ground_state": {"method": "r²SCAN", "program": "dft", "energy_above_hull_meV_per_atom": 7, "band_gap_eV": 5.12, "magnetic_order": "none"}, "notes_on_the_results": {"notes": ["Spin–orbit coupling doesn't change the gap in r²SCAN on this structure, and so is taken not to change HSE06's."], "on_the_method": {"known_error": "In our tests on 19 crystals other than halides to which it gave over 6 eV, HSE06 missed the measured gap, mostly an edge of absorption, by 0.65 eV on average, and was usually too narrow."}}, "run_times": {"this_property": ["HSE06 single point with band energies (18 atoms, 24 k-points, bands at 4 k-points): 30 s on 16 vCPUs (AMD EPYC).", "r²SCAN+SOC single point with band energies (18 atoms, 48 k-points, with a search for the band edges over many further k-points): 61 s on 16 vCPUs (AMD EPYC).", "Together these used 24 vCPU-minutes.", "Of these, the runs added for a study of the band edges with spin–orbit coupling (methods run: r²SCAN+SOC) used 16 vCPU-minutes.", "A calculation may also rest on runs that weren't added for it."]}}